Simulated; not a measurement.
{"formula": "CuAlSe2", "space_group": "I-42d", "property": "point defect", "of": {"defect": "Al vacancy"}, "method": {"name": "HSE06 supercell at one k-point, with the atoms held where r²SCAN left them after a search in PBEsol, and corrected for its size", "program": "VASP 6.6.1, with our DFT code for the band gap and the permittivities, and pydefect 0.10.1 for the correction", "known_error": "This sort of defect wasn't checked systematically, but donors' levels deeper than 0.1 eV were 0.3 eV from measured ones on average, and anion vacancies' 0.5 eV."}, "notes": ["Charges from +1 to −3 were calculated, in a supercell of 48 atoms whose images lie 10.4 Å apart. There, at one mean-value k-point, away from Γ, VASP relaxed 24 defect structures with PBEsol, and then, with r²SCAN, the best at each charge that the defect held. A relaxation stops, often at its first step in the second functional, once it is predicted to gain under 4 meV more in the first or 8 meV in the second, and that gain is counted. One that runs out of steps may have up to 50 meV left. The size correction (after Kumagai and Oba) uses a static permittivity of 8.8 to 9.0 by axis.", "At a charge of −1 or above, the vacancy's holes can bond the anions around it in many ways. So further starting structures brought those anions together, or moved one towards the empty site. The most promising new structures, if any, were also relaxed in r²SCAN, and count where it finds them clearly lower. A still lower one isn't ruled out.", "Each charge's spin was chosen at a k-point that splits degenerate levels, and in PBEsol unless another came close there, so a higher one may be the true one.", "The remaining notes are on the crystal's structure and ground state.", "r²SCAN puts Cu's and Ag's filled d levels too high, so such a compound's gap is typically 0.6 to 1.1 eV too narrow, and can close."], "caution": "Some of these results are doubtful; see the notes after them.", "values": {"host_band_gap_eV": 2.28, "stable_charges": [0, -1, -2, -3], "further_charges_may_be_stable": true, "transition_levels": [{"charges": "0/-1", "above_valence_band_eV": null, "below_conduction_band_eV": null}, {"charges": "-1/-2", "above_valence_band_eV": 0.98, "below_conduction_band_eV": 1.3}, {"charges": "-2/-3", "above_valence_band_eV": 1.42, "below_conduction_band_eV": 0.86}]}, "structure": {"cell": {"a": 5.595, "c": 11.049}, "sites": [["Cu", "4a", 0, 0, 0], ["Al", "4b", 0, 0, 0.5], ["Se", "8d", 0.2526, 0.25, 0.125]], "relaxed_in": "r²SCAN", "starting_structure": "a measured one from the Crystallography Open Database"}, "ground_state": {"method": "r²SCAN", "program": "our DFT code", "energy_above_hull_meV_per_atom": 0, "magnetic_order": "none"}, "notes_on_the_results": {"notes": ["VASP then ran HSE06 on four of the defect's structures and on the perfect cell, with the atoms held. Those are the states that were stable in r²SCAN or might become so, and the hybrid hasn't tested any other charge. The valence-band top is the perfect cell's highest level, moved by r²SCAN's step from its k-point to the true top, and the gap of 2.3 eV is HSE06's by our DFT code.", "A carrier that is widely spread in r²SCAN isn't shown to be localised in the hybrid. In so small a cell its exchange with itself and the size correction then make its level too deep, so that isn't settled. In our tests such acceptors came out 0.15 to 0.35 eV deeper than measured.", "As the Fermi level rises through the gap, the defect's charge goes from 0 to −1, then −2, then −3. (0/−1) isn't settled, and came out 0.38 eV above the valence-band top and 1.90 eV below the conduction-band bottom. (−1/−2) lies 0.98 eV above the valence-band top and 1.30 eV below the conduction-band bottom. (−2/−3) lies 1.42 eV above the valence-band top and 0.86 eV below the conduction-band bottom. No positive state was found to be stable in the gap.", "Counting from the valence-band top, the study from r²SCAN's energies, in the same gap, has (0/−1) not settled; (−1/−2) at 1.34 eV; (−2/−3) at 1.78 eV. Not all of that study's levels are settled.", "At a charge of −3, its 4 nearest Se (at first 2.40 Å away) move about 0.1 Å inwards. At a charge of −2, with one unpaired electron and 53% of the atoms' spin on two Se and two Cu, its 4 nearest Se (at first 2.40 Å away) move about 0.1 Å inwards. At a charge of −1, with two unpaired electrons and 61% of the atoms' spin on four Se and four Cu, its 4 nearest Se (at first 2.40 Å away) move about 0.05 Å inwards. At a charge of 0, with one unpaired electron and 63% of the atoms' spin on four Se and four Cu, its 4 nearest Se (at first 2.40 Å away) move about 0.05 Å inwards.", "The study in r²SCAN has these doubts, which the hybrid hasn't tested. With the Fermi level at the conduction-band bottom, Cu on Al's site and a distant vacancy of Cu together cost 1.6 eV less, so there this vacancy may turn into such a pair."]}, "run_times": {"this_property": ["Our DFT code, r²SCAN single point (8 atoms, 75 k-points): 8 s on 4 vCPUs (AMD EPYC).", "Our DFT code, HSE06 single point with band energies (8 atoms, 5×5×5 k-mesh, bands at 1 k-point): 64 s on 16 vCPUs (AMD EPYC).", "Our DFT code, r²SCAN single point with band energies (8 atoms, 147 k-points, bands at 4 k-points): 12 s on 4 vCPUs (AMD EPYC).", "Our DFT code, r²SCAN DFPT Γ-point phonons, permittivity and Born charges with their ground state (8 atoms, 147 k-points, further k-points of its own for the field's response): 4.0 min on 4 vCPUs (Intel Xeon).", "pydefect, finite-size charge corrections, 27 runs: 2 to 4 s each on 4 vCPUs (Intel Xeon), summing to 60 s.", "Its runs, timed or not, include those on the perfect crystal, and the semilocal search for the defect's structures."]}}